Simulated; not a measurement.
{"material": "amorphous Co₇₀Hf₁₆B₁₄", "nominal_atomic_percent": {"B": 14.0, "Co": 70.0, "Hf": 16.0}, "how_its_cells_were_made": "The learned potential PET-OMat-S 1.0 cooled 4 melts of about 100 atoms (starting temperature 3700 to 4300 K) at 100 to 120 K/ps, with its pressure corrected to DFT's, to 45% of their starting temperature, and then to 300 K in a few ps. VASP, in r²SCAN at one k-point, with collinear spin from a ferromagnetic start, then relaxed each glass's atoms and volume at 0 K. So fast a quench leaves more disorder than a real glass has, and the composition may really crystallise or unmix.", "cell": "Number 4 of 4. One cell's values scatter about the glass's.", "atoms_in_the_cell": {"B": 14, "Co": 70, "Hf": 16}, "structure": {"method": "A learned potential's quench, relaxed in r²SCAN by VASP.", "cubic_cell_side_angstrom": 10.504, "positions_angstrom": {"B": [[2.34, 10.33, 7.84], [1.09, 5.31, 9.52], [8.86, 0.64, 9.29], [8.3, 1.69, 2.97], [7.36, 4.36, 3.16], [9.95, 7.45, 7.63], [9.72, 8.57, 2.52], [5.38, 1.65, 7.32], [5.02, 1.92, 2.82], [0.93, 6.75, 0.12], [4.36, 8.72, 5.13], [8.93, 3.58, 0.36], [0.7, 5.92, 5.16], [0.92, 6.21, 2.01]], "Co": [[7.68, 8.08, 2.11], [5.57, 7.22, 8.96], [10.11, 4.14, 8.91], [8.03, 9.81, 0.22], [7.23, 0.79, 7.69], [2.74, 8.88, 3.66], [4.78, 1.78, 5.14], [8.15, 2.6, 9.31], [0.45, 0.31, 8.46], [9.82, 7.14, 1.26], [6.25, 3.2, 8.36], [10.38, 4.86, 0.8], [2.19, 7.44, 5.47], [2.28, 9.09, 9.48], [2.98, 10.13, 5.72], [8.98, 3.42, 2.38], [9.69, 10.2, 6.33], [3.42, 8.36, 7.29], [6.54, 0.96, 10.05], [0.98, 9.91, 2.52], [0.42, 3.89, 5.48], [0.83, 9.51, 4.9], [0.67, 7.55, 3.51], [6.09, 6.45, 0.69], [0.96, 5.97, 7.26], [4.68, 10.38, 3.83], [4.42, 5.36, 1.71], [7.64, 9.22, 6.38], [7.46, 6.97, 5.36], [1.03, 8.76, 7.32], [2.36, 6.79, 8.96], [3.34, 9.68, 1.23], [4.63, 6.65, 4.95], [6.1, 5.48, 7.15], [8.79, 8.94, 4.28], [4.49, 3.67, 6.79], [0.43, 1.98, 1.61], [10.4, 2.04, 9.81], [6.7, 2.59, 3.65], [6.81, 2.63, 6.13], [4.36, 2.34, 9.3], [3.46, 1.4, 7.25], [8.71, 3.3, 4.77], [10.06, 7.56, 5.73], [9.95, 6.61, 9.3], [3.85, 7.55, 0.06], [1.24, 1.02, 6.36], [2.75, 6.32, 3.25], [3.78, 6.02, 7.18], [5.67, 7.89, 6.75], [9.17, 9.2, 8.43], [6.37, 8.74, 4.43], [7.87, 7.24, 7.74], [2.58, 5.05, 5.45], [7.82, 0.72, 4.93], [2.39, 5.54, 0.8], [1.89, 7.92, 1.43], [1.76, 3.51, 10.43], [6.81, 4.73, 5.11], [4.68, 0.97, 1.0], [6.87, 9.21, 8.67], [6.48, 6.2, 3.19], [3.67, 3.16, 1.34], [8.62, 1.51, 0.83], [5.87, 8.89, 0.33], [9.24, 10.46, 2.45], [8.03, 5.43, 1.41], [5.41, 10.22, 6.3], [2.51, 2.65, 5.29], [7.99, 7.62, 10.22]], "Hf": [[2.71, 1.22, 3.06], [4.31, 4.9, 9.54], [4.56, 10.13, 8.92], [6.66, 0.06, 2.35], [2.29, 1.07, 10.27], [4.78, 7.94, 2.53], [10.5, 9.4, 0.15], [1.34, 4.06, 3.01], [9.04, 5.2, 6.67], [4.53, 4.12, 3.89], [7.62, 5.19, 9.4], [10.38, 1.44, 4.24], [1.93, 3.48, 7.8], [6.38, 3.2, 1.07], [9.38, 2.14, 7.14], [9.24, 5.95, 3.59]]}}, "density": {"method": "The volume that VASP's r²SCAN gave after the learned potential's quench.", "known_error": "Against 31 measured amorphous metals it was 3% high on average, and its root-mean-square error in a change was 9%.", "g_per_cm3": 10.2}}